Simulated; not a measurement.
{"formula": "AgGeSbO5", "space_group": "C2/c", "property": "point defect", "of": {"defect": "Sr on Ag's site"}, "method": {"name": "HSE06 supercell at one k-point, with the atoms held where r²SCAN left them after a search in PBEsol, and corrected for its size", "program": "VASP 6.6.1, with our DFT code for the band gap and the permittivities, and pydefect 0.10.1 for the correction"}, "notes": ["Charges from +1 to −1 were calculated, in a supercell of 80 atoms whose images lie 10.3 Å apart. There, at one mean-value k-point, away from Γ, VASP relaxed ten defect structures with PBEsol, and then, with r²SCAN, the best at each charge that the defect held. A relaxation stops, often at its first step in the second functional, once it is predicted to gain under 4 meV more in the first or 8 meV in the second, and that gain is counted. One that runs out of steps may have up to 50 meV left. The size correction (after Kumagai and Oba) uses a static permittivity of 9.2 to 12.0 by axis.", "Only the nearest neighbours are listed, so longer bonds may be left out.", "The remaining notes are on the crystal's structure and ground state.", "r²SCAN puts Cu's and Ag's filled d levels too high, so such a compound's gap is typically 0.8 to 1.5 eV too narrow, and can close."], "caution": "Some of these results are doubtful; see the notes after them.", "structure": {"cell": {"a": 6.84, "b": 8.999, "c": 7.301, "beta": 115.1}, "sites": [["Ag", "4e", 0, 0.3361, 0.25], ["Ge", "4e", 0, 0.6876, 0.25], ["Sb", "4a", 0, 0, 0], ["O", "4e", 0, 0.0754, 0.25], ["O", "8f", 0.1061, 0.2003, 0.6164], ["O", "8f", 0.1964, 0.4319, 0.9195]], "relaxed_in": "r²SCAN", "starting_structure": "a calculated one from the Alexandria database"}, "values": {"host_band_gap_eV": 2.1, "stable_charges": [1, 0], "further_charges_may_be_stable": true, "transition_levels": [{"charges": "+1/0", "above_valence_band_eV": null, "below_conduction_band_eV": null}]}, "ground_state": {"method": "r²SCAN", "program": "our DFT code", "energy_above_hull_meV_per_atom": 17, "magnetic_order": "none"}, "notes_on_the_results": {"notes": ["VASP then ran HSE06 on two of the defect's structures and on the perfect cell, with the atoms held. Those are the states that were stable in r²SCAN or might become so, and the hybrid hasn't tested any other charge. The valence-band top is the perfect cell's highest level, moved by r²SCAN's step from its k-point to the true top, and the gap of 2.1 eV is HSE06's by our DFT code. These values leave out spin–orbit coupling, which narrows the ground state's gap by 0.05 eV.", "As the Fermi level rises through the gap, the defect's charge goes from +1 to 0. (+1/0) isn't settled: at a charge of 0, not every starting structure settled in the search for a distortion that traps its electron. It isn't known whether the defect can turn negative.", "Counting from the valence-band top, the study from r²SCAN's energies, in the same gap, has (+1/0) not settled.", "At a charge of +1, it has 7 O at 2.39 to 2.64 Å, where Ag had 7 O at 2.35 to 2.74 Å.", "In HSE06 some of the charge is in a band at a charge of 0, so that state is left out.", "At a charge of −1 the extra electrons spread widely from each of the search's usual starting structures that settled in PBEsol, whose conduction band lies too low. So four distorted starting structures were relaxed again at a k-point where that band lies 0.93 eV higher. None gave a settled structure with those electrons localised in the gap. A DX centre isn't ruled out.", "These further numbers aren't settled. A state at a charge of 0 isn't counted, since some of the charge is in a band. If it is counted, then by HSE06's own states, at +1 and 0, (+1/0) lies 0.38 eV inside the conduction band. The energy of so spread an electron depends on the cell. At its one k-point, the perfect crystal's lowest empty level lies 0.61 eV above the conduction-band bottom, and the electron gains up to 0.13 eV by exchange with itself."], "on_the_method": {"known_error": "Twenty donors' levels were 0.13 eV from measured ones on average, but the eight deeper than 0.1 eV were 0.3 off and the worst 1.2."}}, "run_times": {"this_property": ["Our DFT code, r²SCAN single point (16 atoms, 48 k-points): 9 s on 4 vCPUs (Intel Xeon).", "Our DFT code, HSE06 single point with band energies (16 atoms, 84 k-points, bands at 2 k-points): 87 s on 16 vCPUs (AMD EPYC).", "Our DFT code, r²SCAN single point with band energies (16 atoms, 100 k-points, bands at 4 k-points): 13 s on 4 vCPUs (Intel Xeon).", "Our DFT code, r²SCAN DFPT Γ-point phonons, permittivity and Born charges with their ground state (16 atoms, 120 k-points, further k-points of its own for the field's response): 1.9 min on 16 vCPUs (AMD EPYC).", "pydefect, finite-size charge corrections, 10 runs: 2 to 3 s each on 4 vCPUs (AMD EPYC), summing to 29 s.", "Its runs, timed or not, include those on the perfect crystal, and the semilocal search for the defect's structures."]}}